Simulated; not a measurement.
{"formula": "Ta3W6Mo", "space_group": "P2_1/m", "property": "electric field gradients and quadrupole couplings", "method": {"name": "r²SCAN", "program": "dft", "known_error": "In our tests on 74 crystals, 83 quadrupole couplings of various elements lay typically 10% from the measured ones, and within 25% four times in five, though small ones can be far off."}, "notes": ["The gradients are for atoms at rest. Vzz is the tensor's principal value of largest size. A coupling is the size of eQVzz/h, for the isotope's tabulated quadrupole moment Q (Stone, IAEA, INDC(NDS)-0833, 2021). A site's number counts its element's sites in the structure's order.", "Spin–orbit coupling is left out, which can move the gradients at and beside Ta and W. In our tests it moved some heavy elements' by next to nothing, and Bi's in Bi₂Se₃ by over half.", "We haven't compared a gradient at W1, W2, W3, W4, W5 and W6 with measurement, so the known error doesn't cover it."], "caution": "Some of these results are doubtful; see the notes after them.", "structure": {"cell": {"a": 7.845, "b": 4.526, "c": 9.59, "beta": 105.68}, "sites": [["Ta", "2e", 0.0498, 0.25, 0.4001], ["Ta", "2e", 0.2506, 0.25, 1], ["Ta", "2e", 0.8501, 0.25, 0.7999], ["W", "2e", 0.155, 0.25, 0.6989], ["W", "2e", 0.3556, 0.25, 0.3033], ["W", "2e", 0.5473, 0.25, 0.8983], ["W", "2e", 0.6493, 0.25, 0.2003], ["W", "2e", 0.7446, 0.25, 0.4983], ["W", "2e", 0.9477, 0.25, 0.1014], ["Mo", "2e", 0.4502, 0.25, 0.5997]], "relaxed_in": "r²SCAN", "starting_structure": "a calculated one from the Alexandria database"}, "values": {"sites": {"Ta1": {"Vzz_1e21_V_per_m2": 4.22, "asymmetry": 0.15, "isotope": "181Ta", "quadrupole_coupling_size_MHz": 324, "highest_NQR_line_MHz": 69.2}, "Ta2": {"Vzz_1e21_V_per_m2": null}, "Ta3": {"Vzz_1e21_V_per_m2": 2.18, "asymmetry": 0.13, "isotope": "181Ta", "quadrupole_coupling_size_MHz": 167, "highest_NQR_line_MHz": 35.8}, "W1": {"Vzz_1e21_V_per_m2": -2.83, "asymmetry": 0.51}, "W2": {"Vzz_1e21_V_per_m2": -1.91, "asymmetry": 0.56}, "W3": {"Vzz_1e21_V_per_m2": -1.8, "asymmetry": 0.97}, "W4": {"Vzz_1e21_V_per_m2": -2.67, "asymmetry": 0.05}, "W5": {"Vzz_1e21_V_per_m2": -2.01, "asymmetry": 0.41}, "W6": {"Vzz_1e21_V_per_m2": 2.81, "asymmetry": 0.59}, "Mo": {"Vzz_1e21_V_per_m2": -2.08, "asymmetry": 0.06, "Vzz_axis": "at 52° to its shortest bond (to W)", "isotope": "95Mo", "quadrupole_coupling_size_MHz": 1.1, "highest_NQR_line_MHz": 0.331}}}, "ground_state": {"method": "r²SCAN", "program": "dft", "energy_above_hull_meV_per_atom": 25, "magnetic_order": "none"}, "notes_on_the_results": {"notes": ["In 10²¹ V/m², Vzz comes out as −0.28 (asymmetry 0.06) at Ta2. That isn't given as a value, since it changes much with the k-points.", "By Löwdin's projections, Mo's d orbitals hold 5.30 electrons, and dxy + dx²−y² − (dxz + dyz)/2 − dz² is −0.01, with z along the axis of Vzz. These counts move charge from anions to cations, so they compare only between sites with like neighbours, and to about 0.03 electron. A positive imbalance makes Vzz more positive, but uneven p orbitals, which aren't counted, often outweigh it.", "At Ta1, Ta3, W1, W2, W3, W4, W5 and W6, a coarser mesh of k-points may change the gradient by up to a quarter, or by 0.04 × 10²¹ V/m² where it is small.", "Where the asymmetry is near 1, Vzz's sign and axis say little."]}, "run_times": {"this_property": ["r²SCAN single point with electric field gradients, 2 runs (20 atoms): 23 s (280 k-points) and 36 s (576 k-points) on 16 vCPUs (AMD EPYC).", "r²SCAN single point (20 atoms, 280 k-points): 37 s on 16 vCPUs (AMD EPYC).", "Together these used 26 vCPU-minutes."]}}